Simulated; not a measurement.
{"formula": "ScAlSe3", "space_group": "Ama2", "property": "band gap", "method": {"name": "HSE06, without phonons or spin–orbit coupling, but for the values that name the coupling", "program": "dft", "known_error": "In our tests on 150 semiconductors to which it gave 1 to 4 eV, HSE06 missed the measured gap by 0.3 eV on average, and was up to about 1 eV too narrow in ionic ones."}, "notes": ["In our tests on 16 gaps under 4 eV, HSE06 with the coupling was 0.2 eV narrower than measured on average, and it can be 1 eV narrower in an ionic crystal."], "caution": "The crystal's structure or ground state is in some doubt; see the notes after the results.", "values": {"band_gap_eV": 2.39, "gap_type": "direct", "valence_top_at": "Γ", "conduction_bottom_at": "Γ", "least_direct_gap_eV": 2.39, "band_gap_with_spin_orbit_eV": 2.32}, "structure": {"cell": {"a": 3.863, "b": 21.444, "c": 6.375}, "sites": [["Sc", "4b", 0.25, 0.1714, 0], ["Al", "4b", 0.25, 0.3751, 0.0724], ["Se", "4b", 0.25, 0.0747, 0.7225], ["Se", "4b", 0.25, 0.2754, 0.2504], ["Se", "4b", 0.25, 0.3865, 0.7064]], "relaxed_in": "r²SCAN+rVV10", "starting_structure": "a calculated one from the Alexandria database"}, "ground_state": {"method": "r²SCAN+rVV10", "program": "dft", "energy_above_hull_meV_per_atom": 25, "band_gap_eV": 1.82, "magnetic_order": "none"}, "notes_on_the_results": {"notes": ["The gap with spin–orbit coupling is HSE06's, less the 0.07 eV that the coupling takes from the gap in r²SCAN on this structure.", "The remaining notes are on the crystal's structure and ground state.", "The crystal lies 25 meV per atom above another structure of this formula, one built by analogy with a form of ScGaSe₃, in space group Pnma."]}, "run_times": {"this_property": ["HSE06 single point with band energies (10 atoms, 36 k-points, bands at 3 k-points): 29 s on 16 vCPUs (AMD EPYC).", "r²SCAN single point, 2 runs (10 atoms): 8 s (36 k-points) and 24 s (144 k-points) on 4 vCPUs (AMD EPYC).", "r²SCAN single point with band energies, 2 runs (10 atoms, 36 k-points): 7 s (bands at 9 k-points) and 25 s (bands at 61 k-points) on 4 vCPUs (AMD EPYC).", "r²SCAN+SOC single point with band energies (10 atoms, 36 k-points, with a search for the band edges over many further k-points): 38 s on 16 vCPUs (AMD EPYC).", "Together these used 22 vCPU-minutes.", "Of these, the runs added for a study of the band edges with spin–orbit coupling (methods run: r²SCAN, r²SCAN+SOC) used 14 vCPU-minutes.", "A calculation may also rest on runs that weren't added for it."]}}